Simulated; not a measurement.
{"formula": "WMn2Pt9", "space_group": "P4/mmm", "property": "altermagnetism and spin splitting", "method": {"name": "r²SCAN", "program": "dft", "known_error": "Its classing of a given order agreed with a second analysis for all 137 antiferromagnets in our tests, so it is as sure as the calculated order and structure."}, "notes": ["These values belong to the calculated collinear order, which may well not be the real one, and another order would have others.", "The values leave out spin–orbit coupling.", "The remaining notes are on the crystal's structure and ground state.", "r²SCAN can give a metal moments that are too large, or that the real one lacks, and can choose the wrong order."], "caution": "The crystal's structure or ground state is in some doubt; see the notes after the results.", "values": {"is_altermagnet": false, "largest_spin_moment_within_a_sphere_μB": 4.17}, "structure": {"cell": {"a": 3.925, "c": 11.781}, "sites": [["W", "1a", 0, 0, 0], ["Mn", "2g", 0, 0, 0.3384], ["Pt", "1c", 0.5, 0.5, 0], ["Pt", "2e", 0, 0.5, 0.5], ["Pt", "2h", 0.5, 0.5, 0.332], ["Pt", "4i", 0, 0.5, 0.1628]], "relaxed_in": "r²SCAN", "starting_structure": "a calculated one from the Alexandria database"}, "ground_state": {"method": "r²SCAN", "program": "dft", "energy_above_hull_meV_per_atom": 6, "magnetic_order": "antiferromagnetic", "kind_of_order_is_decided_in_this_method": false}, "notes_on_the_results": {"notes": ["In the calculated order, spins are parallel out to 7.85 Å, and opposed in all of the Mn–Mn pairs at 7.97 Å and in none at 8.72 Å. The real crystal's pattern can be another.", "It isn't an altermagnet, since a translation takes one spin's atoms to the other's, which makes the two spins' bands the same at every k-point. None of the orders that were searched is one.", "The remaining notes are on the crystal's structure and ground state.", "The magnetic order is undecided, since the lowest states are too close to rank with confidence."]}}